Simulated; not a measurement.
{"formula": "BaCrOsO6", "space_group": "P312", "property": "effective masses", "method": {"name": "r²SCAN without spin–orbit coupling or phonons, as the bare bands' conductivity masses, averaged over each edge's carriers at 300 K", "program": "The DFT code and BoltzTraP2 26.3.1", "known_error": "We have no test on magnets, whose masses depend strongly on the functional."}, "notes": ["A carrier's mass is the harmonic mean over directions.", "The distance to the next band is the least at one k-point, among the states within 0.1 eV of the edge.", "The moments are held in their order, which a real crystal may have lost at 300 K. Another order, even of nearly the same energy, can halve or double a heavy mass.", "Values are capped at 50 mₑ. A heavier mass is only rough, and the interpolation's noise can make it far too light.", "The remaining notes are on the crystal's structure and ground state.", "With spin–orbit coupling a gap in r²SCAN is usually too narrow, so it needn't be nearer the real one than the gap without.", "The magnetic orders were compared without spin–orbit coupling, which is strong on Os, and can change which is lowest.", "r²SCAN can choose the wrong magnetic order, or give one to a crystal that really has none."], "caution": "Some of these results are doubtful; see the notes after them.", "structure": {"cell": {"a": 5.161, "c": 5.648}, "sites": [["Ba", "1a", 0, 0, 0], ["Cr", "1d", "1/3", "2/3", 0.5], ["Os", "1f", "2/3", "1/3", 0.5], ["O", "6l", 0.3999, 0.0042, 0.6909]], "relaxed_in": "r²SCAN", "starting_structure": "a calculated one from the Alexandria database"}, "values": {"electron_mass_mₑ": 0.95, "electron_masses_by_direction_mₑ": {"in the ab plane": 0.64, "along c": "over 50"}, "electron_density_of_states_mass_mₑ": 2.3, "effective_density_of_conduction_states_at_300_K_per_cm3": 8.8e+19, "distance_to_the_next_conduction_band_of_its_spin_eV": 0.0, "hole_mass_mₑ": 0.95, "hole_masses_by_direction_mₑ": {"in the ab plane": 0.64, "along c": "over 50"}, "hole_density_of_states_mass_mₑ": 2.6, "effective_density_of_valence_states_at_300_K_per_cm3": 1.1e+20, "distance_to_the_next_valence_band_of_its_spin_eV": 0.3}, "ground_state": {"method": "r²SCAN", "program": "dft", "energy_above_hull_meV_per_atom": 76, "magnetic_order": "antiferromagnetic"}, "notes_on_the_results": {"notes": ["Spin–orbit coupling, which is left out, takes much of r²SCAN's gap, so the real masses may be far from these, and even several times lighter.", "Electrons: 0.64 mₑ in the ab plane and 100 along c, with a harmonic mean of 0.95. Their density-of-states mass, with all bands and valleys, is 2.30 mₑ. Two bands of one spin meet at the edge, to within 5 meV.", "Holes: 0.64 mₑ in the ab plane and 550 along c, with a harmonic mean of 0.95. Their density-of-states mass, with all bands and valleys, is 2.64 mₑ. At the edge's own wavevector, the next band of its spin lies 0.44 eV lower. Among the states within 0.1 eV of the edge, that vertical distance falls to about 0.30 eV.", "The gap of these bands, 0.16 eV, is well under HSE06's, 1.02, but HSE06 can overstate the gaps of such compounds, so either may be the nearer.", "The real crystal may be a metal, without these band edges.", "The magnetic cell is twice as large as the crystal's primitive cell. That folds the bands, so the next band can be the same one, brought from another wavevector.", "The remaining notes are on the crystal's structure and ground state.", "Without a U, the gap in r²SCAN of a compound with moments on an open d shell can be several times too narrow."]}, "run_times": {"this_property": ["r²SCAN single point with band energies, 6 runs (18 atoms, 500 k-points, spin-polarised): from 42 s (bands at 35 k-points) to 1.8 min (bands at 320 k-points) on 16 vCPUs (Intel Xeon), summing to 7.3 min.", "BoltzTraP2, band interpolation and Boltzmann transport (18 atoms, 10 bands, 375 irreducible k-points): 7 s on 4 vCPUs (Intel Xeon).", "Together these used 1.9 vCPU-hours."]}}